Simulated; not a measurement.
{"formula": "Rh2MnSb", "space_group": "I4/mmm", "property": "phonon-limited electrical resistivity", "method": {"name": "Harmonic phonons and their coupling to each spin's electrons by linear response in PBEsol, without spin–orbit coupling, and then the Boltzmann equation with the spins held in the ground state's order, whose result our own script scales to the converged plasma energies", "program": "dft", "known_error": "It leaves out magnons and disorder of the spins, and in our tests it gave 0.24 to 0.79 times the measured resistivities of seven magnets that are ordered at 300 K, and Fe's current a polarisation of 21%, against 77% measured in a film (arXiv:2412.20531)."}, "notes": ["The mesh of phonons stands for a supercell 12 Å wide.", "The resistivity that is given without an axis is the inverse of the conductivity's mean over directions, any mean free path is a mean too, and each plasma energy a root mean square.", "Magnons and disorder of the spins are left out. They add to the resistivity and mix the two spins' currents, the more so the nearer the ordering temperature is, which isn't calculated here.", "A magnet's phonons are interpolated plainly, with no correction from the mesh for the Fermi surface, which can put λ a fifth or more off.", "These numbers are for spins that are held in order, which can itself make directions differ. If the real crystal orders only below 300 K, or not at all, then at 300 K its current isn't polarised, and any disordered moments may scatter more than the phonons do.", "It's in PBEsol since we don't run r²SCAN's linear response on magnets.", "The remaining notes are on the crystal's structure and ground state.", "r²SCAN can give a metal moments that are too large, or that the real one lacks, and can choose the wrong order."], "caution": "Some of these results are doubtful; see the notes after them.", "values": {"resistivity_300K_microohm_cm": 14, "resistivity_by_axis_300K_microohm_cm": {"a": 21, "c": 8.9}, "current_weighted_mean_free_path_300K_nm": 14, "currents_spin_polarisation_towards_the_majority_percent": 71, "largest_size_of_that_polarisation_along_any_direction_percent": 85, "carriers_by_spin": {"majority": {"plasma_energy_eV": 4.0, "states_at_fermi_level_per_eV_per_atom": 0.19, "electron_phonon_coupling_lambda": 0.23, "transport_electron_phonon_coupling": 0.28}, "minority": {"plasma_energy_eV": 2.4, "states_at_fermi_level_per_eV_per_atom": 0.14, "electron_phonon_coupling_lambda": 0.46, "transport_electron_phonon_coupling": 0.56}}}, "structure": {"cell": {"a": 4.158, "c": 7.078}, "sites": [["Rh", "4d", 0, 0.5, 0.25], ["Mn", "2a", 0, 0, 0], ["Sb", "2b", 0, 0, 0.5]], "relaxed_in": "r²SCAN", "starting_structure": "a calculated one from the Materials Cloud three-dimensional crystals database, as copied in the data set Massive Atomic Diversity"}, "ground_state": {"method": "r²SCAN", "program": "dft", "energy_above_hull_meV_per_atom": 29, "magnetic_order": "ferromagnetic"}, "notes_on_the_results": {"notes": ["The values aren't for the structure given, but for the one to which it relaxes again in PBEsol, where its volume is 2.8% smaller and its cell's proportions change by 3%. The moments within its atoms' spheres are 9% below the ground state's, and its net moment is 4.16 μB per formula unit, against the ground state's 4.47.", "The current is shared between the spins by Ziman's formula, as if only phonons scattered, and no collision flipped a spin. Its polarisation is then +71% in the mean over directions, and runs from +57% to +85% with the direction.", "Any mean free path isn't scaled to the converged plasma energies, and its convergence wasn't checked. With an eighth of the points on the mesh for the Fermi surface, the resistivity differs by up to 1%. For any spin that carries much of the current, the full mesh's density of states is within 3% of the converged one. The phonons' own mesh wasn't refined. The phonons were calculated directly at none of the wavevectors that would double the primitive cell, so an instability there could be missed."]}, "run_times": {"this_property": ["PBEsol single point (4 atoms, 144 k-points, spin-polarised): 5 s on 4 vCPUs (AMD EPYC).", "PBEsol relaxation (4 atoms, 600 k-points, spin-polarised, 6 steps): 12 s on 4 vCPUs (AMD EPYC).", "PBEsol relaxation (4 atoms, 3,456 k-points, spin-polarised, 4 steps): 12 s on 16 vCPUs (AMD EPYC).", "PBEsol DFPT electron–phonon coupling with its ground state and Boltzmann resistivity (4 atoms, 9×9×9 k-mesh, 3×3×3 q-mesh, 20×20×20 fine k- and q-mesh, spin-polarised): 11 min on 60 vCPUs (Intel Xeon).", "Together these used 11 vCPU-hours."]}}